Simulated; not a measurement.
{"formula": "CaLaNi4", "space_group": "F-43m", "property": "electron–phonon coupling and superconductivity", "method": {"name": "An attempt at harmonic phonons and their coupling to the electrons by linear response in r²SCAN, without spin–orbit coupling, and then at the isotropic Eliashberg equations, with an assumed μ* of 0.13, the conventional value (arXiv:cond-mat/9604124), which we take at the phonons' root mean square energy", "program": "dft"}, "notes": ["The DFT code relaxed the crystal again in r²SCAN, where its volume is the same. Linear response gave its harmonic phonons and their coupling to the electrons, on a mesh that stands for a supercell 12 Å wide. The electrons' smearing of 0.4 eV, with which the phonons were calculated, can hide a weak charge-density wave. For the sums over the Fermi surface, the phonons and their coupling were interpolated onto a much denser mesh.", "In our test, V and two compounds of Ni got three to five times their measured transitions, and other crystals that are rich in V, Cr or Ni may too."], "caution": "Some of these results are doubtful; see the notes after them.", "values": {"electron_phonon_coupling_lambda": null, "superconducting_temperature_K": null}, "structure": {"cell": {"a": 7.208}, "sites": [["Ca", "4a", 0, 0, 0], ["La", "4c", 0.25, 0.25, 0.25], ["Ni", "16e", 0.6256, 0.6256, 0.6256]], "relaxed_in": "r²SCAN", "starting_structure": "a calculated one from the Open Quantum Materials Database"}, "ground_state": {"method": "r²SCAN", "program": "dft", "energy_above_hull_meV_per_atom": 12, "magnetic_order": "none"}, "notes_on_the_results": {"notes": ["No value is given. Its Fermi surface has features that are too fine for the mesh. There were 3 runs, in which the phonons' mesh, the k-points and the Fermi surface's mesh stood for supercells of the following widths. At 12, 37 and 100 Å, the Fermi surface wasn't well resolved, and λ was 0.52. At 12, 37 and 150 Å, the same happened. At 12, 37 and 200 Å, the same happened. No larger mesh was tried, by our limits on a calculation's memory and time.", "The run's numbers follow all the same. They may be far off.", "Coupling: λ = 0.52, with 1.28 states per eV per atom at r²SCAN's Fermi level. The density of states is averaged over much less than 0.1 eV, and a mean over that range differs from it. The phonons that couple have a logarithmic mean of 15.1 meV and a root mean square of 17.3 meV, so λ⟨ω²⟩ = 154 meV². That product goes inversely as the mass of the atoms that move, so it weighs light atoms most, and compares the strength of scattering only between crystals of like masses. The highest phonon is 28.2 meV.", "Phonons under 17.6 meV give half of λ. By wavevector, the 38% of the zone that couples most strongly gives half. The three lowest of the 18 branches give 27%. By the atoms that move, Ca gives 0.05, La gives 0.12 and Ni gives 0.35.", "Transition: the isotropic Eliashberg equations give 1.3 K with an assumed repulsion of μ* = 0.13 at the phonons' root mean square energy, 2.2 K with 0.10 and 0.69 K with 0.16. McMillan's formula gives 1.5 K, and Allen and Dynes's 1.5 K.", "The anisotropic equations, which let the gap vary over the Fermi surface as it can in a clean crystal, and follow the density of states away from the Fermi level, give 2.6 K. At a quarter of that temperature, the middle 90% of the states at the Fermi level have gaps of 0.03 to 0.44 meV, a spread of 117% of their mean. They fall into two groups, with about 15% of the states near 0.04 and the rest near 0.39 meV.", "The coupling makes the electrons 1 + λ = 1.52 times as heavy, and with that their heat capacity over the temperature is γ = 27.35 mJ/(mol K²) per formula unit. The bands alone give a plasma energy of E = 3.3 eV and a Fermi speed of v = 0.22 × 10⁶ m/s, in the mean over directions. Without defects, the London penetration depth is then ħc√(1 + λ)/E = 75 nm. Mitrović's fit gives a superconducting gap of Δ = 0.201 meV for the isotropic transition, and so a coherence length of ħv/(πΔ(1 + λ)) = 154 nm. The isotropic gap and coherence length may be far off in a crystal with two groups of gaps.", "With an eighth of the points on the mesh for the Fermi surface, λ comes out within 1%, and the transition within 0.1 K. The density of states on the mesh for the Fermi surface is 16% above the converged one, so λ is probably about as much too high. The figure that is given for the states at the Fermi level is the converged one, and not the mesh's. These numbers are from the run at 12, 37 and 200 Å. At q = (0.5, 0.5, 0.5) in the reciprocal axes of the cell that is given, where a distortion would double the primitive cell, the phonons are merely interpolated, so an instability there could be missed.", "The Fermi level lies on a narrow peak, where the density of states is 70% above its mean over about 0.2 eV either way. The smeared phonons don't feel that peak, and scattering would wash it out, so λ may be too high. Spin fluctuations are left out, and if they are strong here they would lower the transition, or remove it."], "on_the_method": {"known_error": "In our tests on 39 superconductors it gave 0.3 to 5.5 times the measured transition temperature, and typically 1.3 times, on 20 its λ was typically 1.5 times the value inferred from experiment, and a few metals that hardly superconduct, or don't, got transitions of up to 12 K. Those runs had passed the checks that this one failed."}}, "run_times": {"this_property": ["r²SCAN single point, 2 runs (6 atoms): 3 s (5×5×5 k-mesh) and 14 s (1,024 k-points) on 4 vCPUs (Intel Xeon).", "r²SCAN relaxation (6 atoms, 432 k-points, 3 steps): 11 s on 4 vCPUs (Intel Xeon).", "r²SCAN DFPT electron–phonon coupling with its ground state, Boltzmann resistivity and Eliashberg equations (6 atoms, 432 k-points, 16-point q-mesh, 8,192-point fine k- and q-mesh): 12 min on 16 vCPUs (AMD EPYC).", "r²SCAN DFPT electron–phonon coupling with its ground state, Boltzmann resistivity and Eliashberg equations, 2 runs (6 atoms, 432 k-points, 16-point q-mesh): 17 min (27,648-point fine k- and q-mesh) and 25 min (65,536-point fine k- and q-mesh) on 60 vCPUs (Intel Xeon).", "Together these used 45 vCPU-hours."]}}